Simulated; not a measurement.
{"formula": "Rb5SbO5", "space_group": "C2", "property": "Mössbauer parameters", "of": {"nucleus": "121Sb"}, "method": {"name": "r²SCAN", "program": "dft", "known_error": "In our tests its isomer shifts missed 16 measured ones by 0.5 mm/s on average, and its quadrupole couplings missed 83 measured ones of various elements, three of them Sb's, by 10% in the median."}, "notes": ["The parameters are for atoms at rest. Velocities are for the γ ray of 37.13 keV. The coupling is eQVzz, for the ground level's tabulated quadrupole moment Q of −543 mb (Stone, IAEA, INDC(NDS)-0833, 2021).", "The isomer shift is against InSb, from the density at the nucleus by a straight line that is fitted to the measured shifts of 16 sites. In our tests that line put InSb itself at +0.47 mm/s, and not at zero. How well it ranks similar crystals hasn't been tested.", "Spin–orbit coupling is left out, which can move the gradients at and beside Sb. In our tests it moved some heavy elements' by next to nothing, and Bi's in Bi₂Se₃ by over half.", "The remaining notes are on the crystal's structure and ground state.", "The gap in r²SCAN is typically 20 to 30% too narrow, by our tests."], "caution": "The crystal's structure or ground state is in some doubt; see the notes after the results.", "values": {"sites": {"Sb": {"isomer_shift_mm_per_s": 6.44, "quadrupole_coupling_mm_per_s": -2.48, "Vzz_1e21_V_per_m2": 5.65, "asymmetry": 0.54, "Vzz_axis": "along b (towards a neighbouring O)"}}}, "structure": {"cell": {"a": 11.802, "b": 5.932, "c": 7.21, "beta": 110.4}, "sites": [["Rb", "2a", 0, 0, 0], ["Rb", "4c", 0.161, 0.4294, 0.3258], ["Rb", "4c", 0.194, 0.4113, 0.8076], ["Sb", "2b", 0, 0.9385, 0.5], ["O", "2b", 0, 0.2632, 0.5], ["O", "4c", 0.1253, 0.8862, 0.3772], ["O", "4c", 0.1264, 0.8669, 0.7634]], "relaxed_in": "r²SCAN", "starting_structure": "a calculated one from the Open Quantum Materials Database"}, "ground_state": {"method": "r²SCAN", "program": "dft", "energy_above_hull_meV_per_atom": 56, "magnetic_order": "none"}, "notes_on_the_results": {"notes": ["By Löwdin's projections, Sb's valence shell holds 1.08 s and 1.91 p electrons, of which the p orbital along the axis of Vzz holds 0.66 electrons, and the two across it 0.63 each on average. These counts move charge from anions to cations, so they compare only between sites with like neighbours, and to about 0.03 electron. In our tests an imbalance of under 0.2 electron followed the gradient poorly. In a few test crystals an s electron was worth about −19 mm/s of shift, and a p electron +1.", "The remaining notes are on the crystal's structure and ground state.", "The crystal lies 56 meV per atom above another structure of this formula, one built by analogy with a form of Na₅TaO₅, in space group C2/c."]}, "run_times": {"this_property": ["r²SCAN single point with electric field gradients (11 atoms, 200 k-points): 48 s on 4 vCPUs (Intel Xeon).", "r²SCAN single point (11 atoms, 200 k-points): 52 s on 4 vCPUs (Intel Xeon).", "Together these used 6.7 vCPU-minutes."]}}